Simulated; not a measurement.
{"formula": "Ga2GeSe", "space_group": "I-42d", "property": "point defect", "of": {"defect": "Se vacancy"}, "method": {"name": "r²SCAN supercell at one k-point, searched from several starting structures in PBEsol, corrected for its size, and set against HSE06's band edges", "program": "VASP 6.6.1, with our DFT code for the band edges and the permittivity, and pydefect 0.10.1 for the correction", "known_error": "Seven anion vacancies' levels were 0.6 eV from measured ones on average; formation energies were 0.5 eV off for Schottky and Frenkel pairs, nearly all in halides, and a like calculation of neutral oxygen vacancies was 0.8 eV off."}, "notes": ["Charges from +2 to −4 were calculated, in a supercell of 48 atoms whose images lie 10.7 Å apart. There, at one mean-value k-point, away from Γ, VASP relaxed 20 defect structures with PBEsol, and then, with r²SCAN, the best at each charge that the defect held. A relaxation stops, often at its first step in the second functional, once it is predicted to gain under 4 meV more in the first or 8 meV in the second, and that gain is counted. One that runs out of steps may have up to 50 meV left. The size correction (after Kumagai and Oba) uses a static permittivity of 15.5 to 16.4 by axis."], "caution": "Some of these results are doubtful; see the notes after them.", "structure": {"cell": {"a": 5.728, "c": 11.579}, "sites": [["Ga", "8d", 0.2283, 0.25, 0.125], ["Ge", "4a", 0, 0, 0], ["Se", "4b", 0, 0, 0.5]], "relaxed_in": "r²SCAN", "starting_structure": "a calculated one from the Alexandria database"}, "values": {"host_band_gap_eV": 1.2, "stable_charges": [2, 0, -2], "further_charges_may_be_stable": true, "transition_levels": [{"charges": "+2/0", "above_valence_band_eV": 0.41, "below_conduction_band_eV": 0.79}, {"charges": "0/-2", "above_valence_band_eV": 0.97, "below_conduction_band_eV": 0.23}], "formation_energy_with_fermi_level_at_valence_band_top_eV": {"+2": 1.18, "+1": 1.79, "0": 2.0, "-1": 3.12, "-2": 3.94, "-3": 5.63, "-4": 7.06}, "formation_energy_with_fermi_level_in_mid_gap_eV": 2.0, "growth_for_these_energies": {"favours_the_defect": "most", "chemical_potentials_from_elements_at_0_K_eV": {"Se": -1.41}, "in_equilibrium_with": ["elemental Ga", "elemental Ge"]}, "opposite_growth": {"chemical_potentials_from_elements_at_0_K_eV": {"Se": -1.36}, "in_equilibrium_with": ["elemental Ge", "solid GaSe from the Materials Project"], "adds_to_formation_energy_eV": 0.05}, "capture_of_a_carrier": {"charge_before": 1, "captures": "hole", "zero_phonon_line_eV": 0.61, "relaxation_energy_eV": 0.41, "mean_phonon_energy_meV": 14, "huang_rhys_factor": 30.3, "classical_barrier_to_nonradiative_capture_eV": 0.02, "emission_peak_if_radiative_eV": null, "emission_width_at_300_K_eV": null}}, "ground_state": {"method": "r²SCAN", "program": "our DFT code", "energy_above_hull_meV_per_atom": 0, "magnetic_order": "none"}, "notes_on_the_results": {"notes": ["Aligned by the mean electrostatic potential, HSE06's valence-band top lies 0.15 eV below r²SCAN's, and its conduction-band bottom 0.22 eV above r²SCAN's, whose gap is 0.83 eV with the supercell's settings. Unless it is said below, a deep level stays put while those edges move, so its depth changes by that edge's shift.", "The level (+2/0) takes more than one electron at once (negative U), and there the charge +1 lies 0.20 eV higher. The level (0/−2) takes more than one electron at once (negative U), and there the charge −1 lies 0.16 eV higher.", "At a charge of +2, its 4 nearest Ga (at first 2.56 Å away) move about 0.4 Å outwards. At a charge of 0, its 4 nearest Ga (at first 2.56 Å away) move by up to 0.4 Å outwards and 0.6 Å inwards. At a charge of −2, its 4 nearest Ga (at first 2.56 Å away) move about 0.55 Å inwards.", "At a charge of −4 it or the atoms near it can rearrange, but the best such structure that was found misses being stable by 0.72 eV where it comes nearest: one Ga atom nearby moves 1.3 Å towards the site, and then has 2 Ge at 2.54 to 2.63 Å and 2 Ga at 2.55 to 2.58 Å, while one other Ga atom moves 1.1 Å towards the site.", "At a charge of +1 the defect can capture a hole from the valence-band top, which frees 0.61 eV. The atoms then move, by 4.6 amu^½ Å in mass-weighted distance, and give 0.41 eV to phonons, so the emission peaks at 0.20 eV. Of that relaxation, 0.05 eV is the correction for the cell's size, mostly for the ions' polarisation beyond it. The motion and its forces are only those within the cell. By the forces that set off that motion, the phonons' mean energy is 14 meV, and so the Huang–Rhys factor is 30. That makes the band 0.18 eV wide at half its height in the cold, and 0.35 eV at 300 K. The two states' parabolas cross 0.02 eV up, which is the classical barrier to capture without light. Any error in HSE06's gap passes into these energies. This capture is at the level (+2/+1), 0.61 eV above the valence-band top and 0.59 eV below the conduction-band bottom. That isn't among the levels above, since the state at a charge of +1 misses being stable by 0.20 eV where it comes nearest. In that state, with one unpaired electron and 37% of the atoms' spin on two Ga, its 4 nearest Ga (at first 2.56 Å away) move by up to 0.3 Å outwards. Stiff modes rule the phonons' mean energy, so the Huang–Rhys factor is a lower bound. By these energies so much of what the capture frees goes to phonons that it would hardly give light, so its peak and width are only for information. In our tests in GaN, this method's emission peaks were 0.15 to 0.9 eV too low.", "That near the conduction-band bottom, and at so high a charge, (0/−2) may not lie in the gap at all, given the error of the correction for the cell's size.", "With the Fermi level at the conduction-band bottom, Ge on Se's site and a distant vacancy of Ge together cost 0.9 eV less, so there this vacancy may turn into such a pair.", "The size correction reaches 2.2 eV, so the energy at a charge of −4 is less sure. Only the nearest neighbours are listed, so longer bonds may be left out.", "The remaining notes are on the crystal's structure and ground state.", "At its size, the gap in r²SCAN is typically 20 to 40% too narrow, by our tests, and can be under half the real one."]}, "run_times": {"this_property": ["Our DFT code, r²SCAN single point (8 atoms, 75 k-points): 15 s on 4 vCPUs (Intel Xeon).", "Our DFT code, HSE06 single point with band energies (8 atoms, 75 k-points, bands at 1 k-point): 26 s on 16 vCPUs (AMD EPYC).", "Our DFT code, r²SCAN single point with band energies (8 atoms, 5×5×5 k-mesh, bands at 4 k-points): 10 s on 4 vCPUs (AMD EPYC).", "Our DFT code, r²SCAN DFPT Γ-point phonons, permittivity and Born charges with their ground state (8 atoms, 147 k-points, further k-points of its own for the field's response): 79 s on 16 vCPUs (AMD EPYC).", "pydefect, finite-size charge corrections, 25 runs: 2 to 3 s each on 4 vCPUs, summing to 58 s.", "Its runs, timed or not, include those on the perfect crystal, and any on an element, but not those behind its hull of competing phases."]}}